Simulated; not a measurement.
{"formula": "VWPt6", "space_group": "P-6m2", "property": "relaxed structure and formation energy", "method": {"name": "r²SCAN", "program": "our DFT code", "known_error": "On magnetic metals in our tests, it missed measured formation enthalpies by 0.08 eV per atom and volumes by 2% on average. Its competing phases and elements may have used any of our builds. Put on one zero, their energies agreed within 0.13 meV per atom in nine of ten, but about one magnetic run in fifty ended in another state."}, "notes": ["A learned potential took the relaxation's first steps, and DFT finished it. No distortion of lower symmetry was looked for, except any that an order of spins or orbitals brings, so the crystal may be unstable against one.", "The values with spin–orbit coupling rest on a further run, with no atom moved and the spins started along c. All the others leave it out. In our tests on six compounds, our DFT code and VASP differed by 0.01 eV per atom on average in the coupling's effect on the formation energy.", "The hull is built from a list of measured and predicted phases of these elements, in the same method. Most of those were relaxed by a learned potential and then loosely by DFT, which in a few left the potential's cell as it was.", "In our tests the cohesive energies of 22 transition metals missed by 0.4 eV per atom on average, and a compound carries its elements' errors in proportion.", "The states at the Fermi level are averaged over about 0.1 eV.", "A label such as Pt1 counts that element's sites, in the structure's order.", "The formation energy is relative to bcc V, bcc W and fcc Pt.", "Our list of phases has no other structure of this formula, so none was compared.", "r²SCAN can give a metal moments that are too large, or that the real one lacks, and can choose the wrong order."], "values": {"formation_energy_eV_per_atom": -0.378, "energy_above_hull_meV_per_atom": 35, "cohesive_energy_eV_per_atom": 6.22, "band_gap_eV": 0.0, "states_at_fermi_level_per_eV_per_atom": 0.54, "unenhanced_sommerfeld_coefficient_mJ_per_K2_per_mol_of_atoms": 1.27, "density_g_per_cm3": 19.38, "volume_Å3_per_atom": 15.05, "magnetic_order": "antiferromagnetic", "kind_of_order_is_decided_in_this_method": true, "net_moment_μB_per_formula_unit": 0.0, "formation_energy_with_spin_orbit_eV_per_atom": -0.36, "band_gap_with_spin_orbit_eV": 0.0, "states_at_fermi_level_with_spin_orbit_per_eV_per_atom": 0.56, "dimensions_of_bonding": 3, "is_polar": false, "nearest_neighbours_Å": {"Pt–Pt": 2.69, "V–Pt": 2.76, "W–Pt": 2.76}, "neighbours": {"V": "12 Pt (6 at 2.76 and 6 at 2.77 Å) [anticuboctahedron]", "W": "12 Pt at 2.76 Å [anticuboctahedron]", "Pt1": "8 Pt (2 at 2.69, 4 at 2.81 and 2 at 2.82 Å), 2 V at 2.76 Å and 2 W at 2.76 Å [anticuboctahedron]", "Pt2": "8 Pt (2 at 2.71 and 6 at 2.81 Å), 2 W at 2.76 Å and 2 V at 2.77 Å [anticuboctahedron]"}, "shortest_distances_of_other_pairs_Å": {"V–W": 3.92}, "lowest_mixture_of_other_formulas": [{"formula": "VPt3", "space_group": "Pm-3m", "share_of_atoms": 0.5, "formation_energy_eV_per_atom": -0.524, "structure_is_from": "the Materials Project"}, {"formula": "WPt4", "space_group": "I4/m", "share_of_atoms": 0.312, "formation_energy_eV_per_atom": -0.276, "structure_is_by_analogy": true}, {"formula": "WPt2", "space_group": "Immm", "share_of_atoms": 0.188, "formation_energy_eV_per_atom": -0.348, "structure_is_from": "the Materials Project"}], "energy_above_that_mixture_meV_per_atom": 35}, "structure": {"cell": {"a": 5.513, "c": 4.574}, "sites": [["V", "1a", 0, 0, 0], ["W", "1d", "1/3", "2/3", 0.5], ["Pt", "3j", 0.4959, 0.5041, 0], ["Pt", "3k", 0.8363, 0.1637, 0.5]], "relaxed_in": "r²SCAN", "before_relaxation": {"source": "a calculated one from the Open Quantum Materials Database", "space_group": "P-6m2", "cell": {"a": 5.522, "c": 4.551}, "sites": [["V", "1a", 0, 0, 0], ["W", "1d", "1/3", "2/3", 0.5], ["Pt", "3j", 0.4963, 0.5037, 0], ["Pt", "3k", 0.838, 0.162, 0.5]]}}, "run_times": {"relaxation_and_ground_state": ["The learned potential PET-OMat, first guess at the structure, which DFT may not use (8 atoms): 6 s on 4 vCPUs (AMD EPYC).", "Our DFT code, r²SCAN single point, 7 runs: from 12 s (8 atoms, 80 k-points, spin-polarised) to 52 s (8 atoms, 891 k-points, spin-polarised) on 4 vCPUs (Intel Xeon), summing to 3.7 min.", "Our DFT code, r²SCAN single point, 7 runs (spin-polarised): from 12 s (16 atoms, 192 k-points, light settings) to 2.0 min (32 atoms, 243 k-points) on 16 vCPUs, summing to 4.5 min.", "Our DFT code, r²SCAN relaxation, 2 runs (spin-polarised, 4 steps): 16 s (8 atoms, 392 k-points) and 2.4 min (32 atoms, 243 k-points) on 16 vCPUs (Intel Xeon).", "Our DFT code, r²SCAN single point with band energies (32 atoms, 243 k-points, bands at 57 k-points, spin-polarised): 64 s on 16 vCPUs (AMD EPYC).", "Our DFT code, r²SCAN single point with density of states (32 atoms, 54 k-points, 432-point k-mesh for the density of states, spin-polarised): 37 s on 16 vCPUs (AMD EPYC).", "Our DFT code, r²SCAN+SOC single point with density of states (32 atoms, 54 k-points, 432-point k-mesh for the density of states): 92 s on 16 vCPUs (AMD EPYC).", "Together these used 3.0 vCPU-hours."]}}